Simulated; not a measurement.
{"formula": "K2NaPdF6", "space_group": "I4/mmm", "property": "effective masses", "method": {"name": "r²SCAN without spin–orbit coupling or phonons, as the bare bands' conductivity masses, averaged over each edge's carriers at 300 K", "program": "The DFT code and BoltzTraP2 26.3.1", "known_error": "We have no test on magnets or on bands as narrow as its holes', whose masses depend strongly on the functional, and whose real carriers often hop as small polarons."}, "notes": ["A carrier's mass is the harmonic mean over directions.", "The distance to the next band is the least at one k-point, among the states within 0.1 eV of the edge.", "The moments are held in their order, which a real crystal may have lost at 300 K. Another order, even of nearly the same energy, can halve or double a heavy mass.", "The remaining notes are on the crystal's structure and ground state.", "r²SCAN can choose the wrong magnetic order, or give one to a crystal that really has none."], "caution": "Some of these results are doubtful; see the notes after them.", "structure": {"cell": {"a": 5.857, "c": 8.699}, "sites": [["K", "4d", 0, 0.5, 0.25], ["Na", "2a", 0, 0, 0], ["Pd", "2b", 0, 0, 0.5], ["F", "4e", 0, 0, 0.2516], ["F", "8h", 0.2641, 0.2641, 0]], "relaxed_in": "r²SCAN", "starting_structure": "a calculated one from the Materials Project"}, "values": {"electron_mass_mₑ": 2.9, "electron_masses_by_direction_mₑ": {"in the ab plane": 2.1, "along c": 10}, "electron_density_of_states_mass_mₑ": 2.7, "effective_density_of_conduction_states_at_300_K_per_cm3": 1.1e+20, "distance_to_the_next_conduction_band_of_its_spin_eV": 0.53, "hole_mass_mₑ": 13, "hole_masses_by_direction_mₑ": {"in the ab plane": 33, "along c": 6.0}, "hole_density_of_states_mass_mₑ": 13, "effective_density_of_valence_states_at_300_K_per_cm3": 1.1e+21, "distance_to_the_next_valence_band_of_its_spin_eV": 1.12}, "ground_state": {"method": "r²SCAN", "program": "dft", "energy_above_hull_meV_per_atom": 0, "magnetic_order": "antiferromagnetic", "kind_of_order_is_decided_in_this_method": false}, "notes_on_the_results": {"notes": ["The gap of these bands, 0.91 eV, is well under HSE06's, 2.69, so their edges may be other states than the real ones, or have other shapes.", "The magnetic cell is twice as large as the crystal's primitive cell. That folds the bands, so the next band can be the same one, brought from another wavevector.", "The remaining notes are on the crystal's structure and ground state.", "Learned potentials relaxed some other structures of this formula and put them higher, and DFT didn't calculate them, so one may still be lower.", "The magnetic order is undecided, since the lowest states are too close to rank with confidence.", "Without a U, the gap in r²SCAN of a compound with moments on an open d shell can be several times too narrow."]}, "run_times": {"this_property": ["r²SCAN single point with band energies, 4 runs (20 atoms, 150 k-points, spin-polarised): from 11 s (bands at 30 k-points) to 37 s (bands at 320 k-points) on 16 vCPUs, summing to 2.0 min.", "BoltzTraP2, band interpolation and Boltzmann transport (20 atoms, 4 bands, 104 irreducible k-points): 2 s on 4 vCPUs (Intel Xeon).", "Together these used 32 vCPU-minutes."]}}